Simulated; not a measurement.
{"formula": "C12H19Cl3N2O", "space_group": "P1", "property": "spin–orbit splittings at the band edges", "method": {"name": "r²SCAN with spin–orbit coupling", "program": "dft", "known_error": "In our tests on 11 semiconductors with no atom heavier than tellurium, r²SCAN's split-off energies were typically 5% under the measured ones (in Carrier and Wei, arXiv:cond-mat/0403409), while its gaps are usually too narrow, and its spin splittings have had only one test against measurement (Sakano et al., arXiv:1205.3005)."}, "notes": ["The bands, and so the gap, were made self-consistent with spin–orbit coupling, with no atom moved.", "Coordinates of k are in the reciprocal axes of the conventional cell.", "The remaining notes are on the crystal's structure and ground state.", "In a crystal of molecules, the gap in r²SCAN+rVV10 was typically 35 to 45% narrower than by G₀W₀ in our tests."], "structure": {"cell": {"a": 6.847, "b": 9.072, "c": 11.712, "alpha": 76.67, "beta": 88.15, "gamma": 86.66}, "sites": [["C", "1a", 0, 0, 0], ["C", "1a", 0.0058, 0.474, 0.9117], ["C", "1a", 0.0077, 0.3306, 0.6008], ["C", "1a", 0.0085, 0.1444, 0.3094], ["C", "1a", 0.0791, 0.0571, 0.6589], ["C", "1a", 0.1025, 0.4484, 0.2975], ["C", "1a", 0.1285, 0.2042, 0.652], ["C", "1a", 0.1424, 0.6126, 0.2937], ["C", "1a", 0.1734, 0.6969, 0.166], ["C", "1a", 0.1842, 0.1804, 0.3526], ["C", "1a", 0.2115, 0.9645, 0.0374], ["C", "1a", 0.2314, 0.3285, 0.3478], ["C", "1a", 0.3075, 0.1068, 0.051], ["C", "1a", 0.3311, 0.8911, 0.9519], ["C", "1a", 0.6746, 0.5835, 0.9589], ["C", "1a", 0.6987, 0.371, 0.8563], ["C", "1a", 0.7769, 0.1525, 0.5636], ["C", "1a", 0.7952, 0.5116, 0.8729], ["C", "1a", 0.8292, 0.2993, 0.5582], ["C", "1a", 0.8449, 0.7792, 0.7464], ["C", "1a", 0.851, 0.8691, 0.6189], ["C", "1a", 0.8852, 0.2689, 0.2572], ["C", "1a", 0.9018, 0.03, 0.6142], ["C", "1a", 0.9284, 0.4174, 0.2516], ["H", "1a", 0.005, 0.3944, 0.9972], ["H", "1a", -0.002, 0.5573, 0.5312], ["H", "1a", 0.0093, 0.6642, 0.3267], ["H", "1a", 0.0408, 0.6944, 0.1177], ["H", "1a", 0.0795, 0.5742, 0.9205], ["H", "1a", 0.0917, 0.4222, 0.8496], ["H", "1a", 0.113, 0.7806, 0.5857], ["H", "1a", 0.1234, 0.9041, 0.2152], ["H", "1a", 0.1827, 0.964, 0.6948], ["H", "1a", 0.1957, 0.4936, 0.6123], ["H", "1a", 0.2312, 0.1579, 0.1169], ["H", "1a", 0.2972, 0.644, 0.1266], ["H", "1a", 0.2615, 0.7943, 0.933], ["H", "1a", 0.3051, 0.19, 0.9673], ["H", "1a", 0.3473, 0.9741, 0.8691], ["H", "1a", 0.3603, 0.8549, 0.1884], ["H", "1a", 0.3664, 0.3504, 0.3851], ["H", "1a", 0.4177, 0.6529, 0.3209], ["H", "1a", 0.4596, 0.0789, 0.0766], ["H", "1a", 0.4764, 0.8541, 0.9866], ["H", "1a", 0.5305, 0.6228, 0.9232], ["H", "1a", 0.5477, 0.4003, 0.8291], ["H", "1a", 0.6553, 0.4985, 0.0403], ["H", "1a", 0.6384, 0.1344, 0.528], ["H", "1a", 0.6501, 0.628, 0.7212], ["H", "1a", 0.7066, 0.8695, 0.5813], ["H", "1a", 0.6983, 0.2866, 0.9394], ["H", "1a", 0.745, 0.678, 0.9807], ["H", "1a", 0.7333, 0.8316, 0.795], ["H", "1a", 0.7769, 0.3208, 0.7905], ["H", "1a", 0.8223, 0.509, 0.2165], ["H", "1a", 0.827, 0.9809, 0.2917], ["H", "1a", 0.8868, 0.574, 0.697], ["H", "1a", 0.9155, 0.055, 0.0607], ["H", "1a", 0.926, 0.8983, 0.9951], ["H", "1a", 0.9875, 0.7763, 0.786], ["H", "1a", 0.9985, 0.0762, 0.9129], ["H", "1a", 1.0004, 0.9223, 0.3924], ["O", "1a", 0.2967, 0.6277, 0.3663], ["O", "1a", 0.983, 0.7964, 0.5496], ["N", "1a", 0.0538, 0.4766, 0.5985], ["N", "1a", 0.2173, 0.8576, 0.1585], ["N", "1a", 0.7929, 0.6209, 0.7525], ["N", "1a", 0.9658, -0.0046, 0.3142], ["Cl", "1a", 0.3447, 0.0297, 0.4142], ["Cl", "1a", 0.3513, 0.237, 0.706], ["Cl", "1a", 0.3573, 0.6971, 0.6955], ["Cl", "1a", 0.6527, 0.7807, 0.2169], ["Cl", "1a", 0.6644, 0.233, 0.2022], ["Cl", "1a", 0.6718, 0.4523, 0.4984]], "relaxed_in": "r²SCAN+rVV10", "starting_structure": "a measured one from the Crystallography Open Database"}, "values": {"r²SCAN_gap_without_the_coupling_eV": 3.83, "r²SCAN_gap_with_the_coupling_eV": 3.83, "valence_top_at": "zone-boundary point k = (0, 0.5, 0)", "conduction_bottom_at": "near k = (0.13, 0.25, −0.08)", "valence_spin_splitting_meV": 0, "valence_spin_splitting_coefficient_α_eV_Å": "under 0.05", "conduction_spin_splitting_meV": 0}, "ground_state": {"method": "r²SCAN+rVV10", "program": "dft", "energy_above_hull_meV_per_atom": 175, "magnetic_order": "none"}, "notes_on_the_results": {"notes": ["Without the coupling, neither edge is a threefold level that lies clear of the other bands, so no split-off energy is given.", "Spins at the valence edge: the band's two branches lie within 1 meV of each other. Near the zone-boundary point k = (0, 0.5, 0) they have no splitting that is linear in k, or one with a coefficient under 0.05 eV Å.", "Spins at the conduction edge: the band's two branches lie within 1 meV of each other. The edge is a valley away from the k-points at which time reversal makes them meet, so it has no linear coefficient."]}, "run_times": {"this_property": ["r²SCAN single point, 2 runs (74 atoms): 21 s (18 k-points) and 67 s (60 k-points) on 16 vCPUs (Intel Xeon).", "r²SCAN single point with band energies, 2 runs (74 atoms, 18 k-points): 36 s (bands at 22 k-points) and 47 s (bands at 84 k-points) on 16 vCPUs.", "r²SCAN+SOC single point with band energies (74 atoms, 18 k-points, with a search for the band edges over many further k-points): 4.7 min on 16 vCPUs (AMD EPYC).", "Together these used 2.0 vCPU-hours."]}}